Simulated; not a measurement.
{"formula": "Co3O4", "space_group": "Fd-3m", "property": "the elastic constants, and the bulk, shear and Young's moduli", "method": {"name": "small strains, starting from the crystal as relaxed in r²SCAN+U (U = 2.3 eV on Co)", "program": "our DFT code", "run_in": "r²SCAN+U", "as_run": ["Our DFT code strained the relaxed crystal, in r²SCAN+U."], "in_general": "The cell is strained slightly along each independent direction, its atoms are relaxed, and the elastic constants are read from the stresses, in the ground state's own method and magnetic order. The moduli are Hill's means for a dense polycrystal at 0 K. They say how a perfect crystal gives at first, and nothing of when it yields or breaks. Our DFT code, VASP or ABINIT gives the forces and stresses, and our own scripts fit the constants to them. Outside our DFT code they also relax the atoms, and they correct VASP's stress for its cutoff."}, "notes": ["Our DFT code strained the relaxed crystal, in r²SCAN+U."], "structure": {"origin_choice": 2, "cell": {"a": 8.084}, "sites": [["Co", "8a", 0.125, 0.125, 0.125], ["Co", "16d", 0.5, 0.5, 0.5], ["O", "32e", 0.2639, 0.2639, 0.2639]], "relaxed_in": "r²SCAN+U (U = 2.3 eV on Co)", "starting_structure": "a measured one from the Crystallography Open Database"}, "values": {"bulk_modulus_in_GPa": 220, "shear_modulus_in_GPa": 89, "Young's_modulus_in_GPa": 235}, "notes_on_the_results": {"notes": ["Elastic constants in GPa (atoms relaxed under strains of about 1%, averaged over magnetic domains): C₁₁ = 302, C₁₂ = 179, C₄₄ = 113.", "A polycrystal, by Hill's mean: bulk modulus 220 GPa, shear modulus 88.8 GPa, Young's modulus 235 GPa, Poisson's ratio 0.32."]}, "run_times": {"this_calculation": ["Our DFT code, r²SCAN+U relaxation in a fixed cell for the elastic constants, 5 runs (28 atoms, 108 k-points, spin-polarised): from 57 s (3 steps) to 7.6 min (4 steps) on 16 vCPUs, summing to 23 min."]}}